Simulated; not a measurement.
{"formula": "Tl2BiNpS4", "space_group": "P2/m", "property": "magnetic ground state among collinear orders", "method": {"name": "r²SCAN+rVV10", "program": "dft", "known_error": "On compounds of Ce, Yb and the actinides in our tests, it told rightly whether a magnet has a net moment or is an antiferromagnet in 29 of 41, and gave moments to 30 of 43 that have no magnetic order."}, "notes": ["The moments are spins alone, and a site's is that within a sphere whose radius is about 0.4 of its atom's shortest bond.", "A partly filled 5f shell has several states in r²SCAN, and a calculation can end in one that is up to 0.1 eV per atom above the lowest, with another gap and another ranking of the magnetic orders.", "The moments on neptunium are the spins alone, without the orbital moment, which opposes the spin and is usually as large or larger. The real moments on neptunium, and their order, may be quite different, or they may vanish.", "r²SCAN puts the filled 5f levels of neptunium too high and the empty ones too low, so the real gap may be much wider than r²SCAN's. The ground state leaves out spin–orbit coupling, which may narrow or close its gap."], "caution": "Some of these results are doubtful; see the notes after them.", "values": {"magnetic_order": "antiferromagnetic", "kind_of_order_is_decided_in_this_method": true, "net_moment_μB_per_formula_unit": 0.0, "site_moments_μB": {"Np": [3.64, -3.64]}, "list_of_orders": [{"order": "the ground state's order (spins opposed in none of the Np–Np pairs at 4.11 Å, all at 7.12 Å and none at 7.76 Å)", "energy_meV_per_magnetic_atom": -1.2}, {"order": "spins opposed in none of the Np–Np pairs at 4.11 Å, all at 7.12 Å and all at 7.76 Å", "energy_meV_per_magnetic_atom": -1.0}, {"order": "spins opposed in none of the Np–Np pairs at 4.11 Å, none at 7.12 Å and all at 7.76 Å", "energy_meV_per_magnetic_atom": -0.6}, {"order": "parallel spins", "energy_meV_per_magnetic_atom": 0}, {"order": "spins opposed in all of the Np–Np pairs at 4.11 Å, all at 7.12 Å and none at 7.76 Å", "energy_meV_per_magnetic_atom": 5.3}]}, "structure": {"cell": {"a": 7.123, "b": 4.109, "c": 7.76, "beta": 107.85}, "sites": [["Tl", "1a", 0, 0, 0], ["Tl", "1e", 0.5, 0.5, 0], ["Bi", "1f", 0, 0.5, 0.5], ["Np", "1g", 0.5, 0, 0.5], ["S", "2m", 0.2389, 0, 0.7093], ["S", "2n", 0.2672, 0.5, 0.2938]], "relaxed_in": "r²SCAN+rVV10", "starting_structure": "a calculated one from the Alexandria database"}, "ground_state": {"method": "r²SCAN+rVV10", "program": "dft", "energy_above_hull_meV_per_atom": null}, "notes_on_the_results": {"notes": ["By their coarse meshes of k-points, the list's energies can be several meV off.", "Spins are parallel out to 4.11 Å, and opposed in all of the Np–Np pairs at 7.12 Å and in none at 7.76 Å. The spins form alternating (100) layers, 6.8 Å apart.", "This is the lowest state found from eight collinear starts. The list's distances and energies, per Np, are from rougher runs with fewer k-points, on the structure relaxed from parallel spins. With the full k-points, and relaxed only where that promised a gain, this state lies 1.1 meV per Np below parallel spins. Relaxing this order promised next to no gain, so its structure is the one to which the parallel start relaxed. The list leaves out further states, from +5.5 up.", "An order of the f orbitals strains the crystal by up to 0.6%, which is averaged out in the structure that is given.", "The f electrons can settle in several states here, and a plain start needn't reach the lowest. So after a first relaxation and search of the magnetic orders, the DFT code searched for it, on coarse settings and with no symmetry imposed. The r²SCAN+rVV10 structure and order were then found again, starting from that search's orbitals, which may have less symmetry than the structure that is given. A lower state may still exist, as in a larger cell. The starts and orders that this record tells of are the second search's. Each search of the orbitals was also tried with a negligible U, of 10⁻⁶ eV, which can change where it ends. The crystal isn't compared with competing phases, since their orbitals weren't searched in that way. The ground state wasn't run with spin–orbit coupling, since such a run can't be started from chosen orbitals here."]}}